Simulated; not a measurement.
{"formula": "KNaAgF6", "space_group": "C2", "property": "effective masses", "method": {"name": "r²SCAN without spin–orbit coupling or phonons, as the bare bands' conductivity masses, averaged over each edge's carriers at 300 K", "program": "The DFT code and BoltzTraP2 26.3.1"}, "notes": ["A carrier's mass is the harmonic mean over directions.", "The distance to the next band is the least at one k-point, among the states within 0.1 eV of the edge.", "A density-of-states mass is that of one band with both spins which would hold as many carriers.", "The moments are held in their order, which a real crystal may have lost at 300 K. Another order, even of nearly the same energy, can halve or double a heavy mass.", "Values are capped at 50 mₑ. A heavier mass is only rough, and the interpolation's noise can make it far too light.", "Coordinates of k are in the reciprocal axes of the conventional cell.", "The remaining notes are on the crystal's structure and ground state.", "r²SCAN can choose the wrong magnetic order, or give one to a crystal that really has none."], "caution": "Some of these results are doubtful; see the notes after them.", "structure": {"cell": {"a": 5.839, "b": 9.609, "c": 5.521, "beta": 90.99}, "sites": [["K", "2a", 0, 0, 0], ["Na", "2b", 0, 0.6764, 0.5], ["Ag", "2b", 0, 0.3342, 0.5], ["F", "4c", 0.1388, 0.4793, 0.693], ["F", "4c", 0.1516, 0.1934, 0.6927], ["F", "4c", 0.2112, 0.8254, 0.7196]], "relaxed_in": "r²SCAN", "starting_structure": "a calculated one from the Alexandria database"}, "values": {"electron_mass_mₑ": 39, "electron_masses_by_direction_mₑ": {"at 6° from [101]": 18, "along b": "over 50", "at 3° from [10−1]": "over 50"}, "electron_density_of_states_mass_mₑ": 14, "effective_density_of_conduction_states_at_300_K_per_cm3": 1.3e+21, "conduction_bottom_at": "zone-boundary point k = (0, 1, 0.5)", "distance_to_the_next_conduction_band_of_its_spin_eV": "over 5", "distance_to_the_conduction_bottom_of_the_other_spin_eV": 0.33, "hole_mass_mₑ": 40, "hole_masses_by_direction_mₑ": {"along [10−1]": 20, "along b": "over 50", "at 2° from [101]": "over 50"}, "hole_density_of_states_mass_mₑ": 21, "effective_density_of_valence_states_at_300_K_per_cm3": 2.4e+21, "valence_top_at": "Γ", "distance_to_the_next_valence_band_of_its_spin_eV": 1.12, "distance_to_the_valence_top_of_the_other_spin_eV": 0.97}, "ground_state": {"method": "r²SCAN", "program": "dft", "energy_above_hull_meV_per_atom": 25, "magnetic_order": "ferromagnetic", "kind_of_order_is_decided_in_this_method": false}, "notes_on_the_results": {"notes": ["Electrons, whose edge lies at the zone-boundary point k = (0, 1, 0.5): 18.5 mₑ at 6° from [101], 53 along b and 200 at 3° from [10−1], with a harmonic mean of 38.5. Their density-of-states mass, that of one band with both spins which would hold as many carriers as all their valleys do, is 13.9 mₑ. At the edge's own wavevector, the next band of its spin lies 8.72 eV higher. Among the states within 0.1 eV of the edge, that vertical distance falls to about 5.69 eV. The other spin's edge lies about 0.33 eV higher.", "The valence band comes within 0.02 eV of its top at the zone-boundary point k = (0, 1, 0.5) too.", "Holes, whose edge lies at Γ: 20.5 mₑ along [10−1], 74 along b and 84 at 2° from [101], with a harmonic mean of 40.4. Their band comes within 0.02 eV of that edge at the zone-boundary point k = (0, 1, 0.5), where the gap counts as direct. Their density-of-states mass, that of one band with both spins which would hold as many carriers as all their valleys do, is 20.7 mₑ. At the edge's own wavevector, the next band of its spin lies 1.30 eV lower. Among the states within 0.1 eV of the edge, that vertical distance falls to about 1.12 eV. The other spin's edge lies about 0.97 eV lower.", "The gap of these bands, 0.70 eV, is well under HSE06's, 2.21, so their edges may be other states than the real ones, or have other shapes.", "The remaining notes are on the crystal's structure and ground state.", "The magnetic order is undecided, since the lowest states are too close to rank with confidence.", "Without a U, the gap in r²SCAN of a compound with moments on an open d shell can be several times too narrow."], "on_the_method": {"known_error": "We have no test on magnets or on bands as narrow as its electrons' and holes', whose masses depend strongly on the functional, and whose real carriers often hop as small polarons."}}, "run_times": {"this_property": ["r²SCAN single point with band energies, 4 runs (9 atoms, 240 k-points, spin-polarised): from 24 s (bands at 59 k-points) to 51 s (bands at 320 k-points) on 16 vCPUs (Intel Xeon), summing to 2.6 min.", "BoltzTraP2, band interpolation and Boltzmann transport (9 atoms, 4 bands, 128 irreducible k-points): 5 s on 4 vCPUs (AMD EPYC).", "Together these used 42 vCPU-minutes."]}}